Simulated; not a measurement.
{"formula": "Er2CdS4", "space_group": "Fd-3m", "property": "relaxed structure and ground state", "method": {"name": "vdW-DF-cx", "program": "VASP 6.6.1", "in_general": "The crystal is relaxed with density functional theory in VASP, a plane-wave PAW code, using vdW-DF-cx, a nonlocal van der Waals functional, with spin. DFT starts from a learned potential's guess (PET-MAD or PET-OMat) where that lies near the starting structure, and from the starting structure too where the guess goes far. A few collinear magnetic orders are tried wherever a moment survives, and the relaxation keeps the starting symmetry unless such an order lowers it. All this is at 0 K, for perfectly ordered crystals, without zero-point energy, spin–orbit coupling or a Hubbard U. VASP gives the energies, forces and stresses, and our own optimiser moves the atoms and the cell, with the stress corrected for the finite cutoff.", "caveats": ["Holding 4f in the core can leave false steps in formation energy against La and Lu, which keep it in the valence. We haven't measured them in vdW-DF-cx. A frozen 4f shell overstates the lanthanides' contraction. In our r²SCAN tests against measured cells, insulators' volumes were typically 2% too large with Pr or Nd and 1 to 2% too small with Dy to Tm, against 0.5% too large with Y, La or Lu.", "Our PAW files hold the 4f electrons of Er in the core, as those of a trivalent ion, so its 4f moments and levels are left out unless a method treats that shell by name."]}, "notes": ["Er is calculated as trivalent, with its 4f electrons held in the core, so their moment and levels are left out.", "Holding 4f in the core can leave false steps in formation energy against La and Lu, which keep it in the valence. We haven't measured them in vdW-DF-cx. A frozen 4f shell overstates the lanthanides' contraction. In our r²SCAN tests against measured cells, insulators' volumes were typically 2% too large with Pr or Nd and 1 to 2% too small with Dy to Tm, against 0.5% too large with Y, La or Lu."], "values": {"volume_Å3_per_atom": 24.31, "density_g_per_cm3": 5.61, "formation_energy_eV_per_atom": -1.729, "band_gap_eV": 1.05, "least_direct_gap_eV": 1.05, "magnetic_order_without_4f_moments": "none"}, "structure": {"origin_choice": 2, "cell": {"a": 11.084}, "sites": [["Er", "16c", 0, 0, 0], ["Cd", "8b", 0.375, 0.375, 0.375], ["S", "32e", 0.2427, 0.2427, 0.2427]], "relaxed_in": "vdW-DF-cx", "starting_structure": "a measured one from the Crystallography Open Database", "before_relaxation": {"space_group": "Fd-3m", "origin_choice": 2, "cell": {"a": 11.1}, "sites": [["Er", "16c", 0, 0, 0], ["Cd", "8b", 0.375, 0.375, 0.375], ["S", "32e", 0.2409, 0.2409, 0.2409]]}}, "measured": ["Measured at an unlisted temperature: a = 11.100 Å (Tomas et al., Materials Research Bulletin 13, 857, 1978; COD 1525393). The relaxed volume is 0.4% smaller. In the measured cell, the relaxed fractional coordinates put every atom within 0.04 Å of its measured place."], "notes_on_the_results": {"notes": ["Relaxed Er₂CdS₄: space group Fd-3m, 14 atoms in the primitive cell, 24.31 Å³ per atom, 5.61 g/cm³", "Neighbours: Er has 6 S at 2.69 Å [ErS₆ octahedron, angles 87 to 93°]. Cd has 4 S at 2.54 Å [CdS₄ tetrahedron]. S has 1 Cd at 2.54 Å and 3 Er at 2.69 Å. The shortest Er–Er distance is 3.92 Å.", "Formation energy: −1.729 eV per atom, from hcp Er (space group P6_3/mmc), hcp Cd (space group P6_3/mmc) and orthorhombic S₈ (space group Fddd).", "Magnetism: no moments survive from a start with parallel spins. Er's 4f moment is left out, since its 4f electrons are held in the core.", "Band gap (vdW-DF-cx): 1.05 eV, direct, at Γ."]}, "run_times": {"this_calculation": ["VASP, vdW-DF-cx single point, 2 runs (14 atoms): 54 s (16 k-points, spin-polarised, light settings) and 1.7 min (4×4×4 k-mesh) on 16 vCPUs (AMD EPYC).", "The learned potential PET-OMat, finite-difference Hessian to precondition DFT's relaxation (14 atoms): 18 s on 4 vCPUs (AMD EPYC).", "VASP, vdW-DF-cx relaxation (14 atoms, 16 k-points, 3 steps): 1.7 min on 16 vCPUs (AMD EPYC).", "VASP, vdW-DF-cx single point with band energies (14 atoms, 3×3×3 k-mesh, bands at 22 k-points): 96 s on 16 vCPUs (AMD EPYC).", "Together these used 95 vCPU-minutes."]}}